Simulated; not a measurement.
{"material": "amorphous Al₀.₈Si₀.₂O₁.₆ on SiGe₃", "family": "amorphous insulators on silicon, germanium and other cubic channels", "design": {"channel": "SiGe3", "host": "Al", "guest": "Si", "share": 0.2, "nitrogen": 0}, "what": "one cell of amorphous Al₀.₈Si₀.₂O₁.₆", "formula": "Al36O72Si9", "method": "Quenched from the melt with the learned potential PET-MAD, which also gave the vibrations, and relaxed with its cell in r²SCAN (our DFT code). The gap with vibrations is from one snapshot, so its difference from the gap at rest is noisy. A gap is at Γ. It passes over one filled level for every 20 anions, and up to as many empty ones that are spread over fewer than ten atoms. Our DFT code is version 0.2.0, and VASP is version 6.6.1, in our patched build r10. PET-MAD gives forces in two ways, as the gradient of its energy and by a quicker direct prediction, which needn't agree with it. This cell was quenched with the gradient, and the glasses in the method's own check against measurements with the direct forces. The optical permittivity is from r²SCAN in VASP.", "check_against_measurements": {"summary": "This method failed its check, against internal photoemission from one group on 12 channels and photoemission from seven groups on silicon. Between channels, a change in the insulator's conduction edge over the channel's valence edge was 0.68 eV off (root mean square), where 0.5 was allowed and predicting no change gives 0.70. A change of insulator was 0.69 eV off for electrons, against 0.64, and 0.87 for holes, against 0.92. Without silica, both were about twice as far off as predicting no change. Against internal photoemission, the conduction edges of insulators other than silica lay 0.5 eV too low on silicon, on average, and 0.5 eV too high on germanium. Barriers for holes were 0.7 eV too high on average, and Al₂O₃'s and HfO₂'s on silicon 0.9 to 2.3 eV too high. Nine of the alloy channels weren't compared, SiGe among them. The channel's gap, which the barrier for electrons subtracts, is unchecked, as are the density, the permittivity and the bonds.", "properties": {}}, "caveats": ["By our own rule, a cell is partly crystallised if its cations' strongest Bragg peak is over half a perfect crystal's. Glassy ones have 0.15 to 0.4 of it, and some lie between.", "The hybrid's gaps of these glasses can miss those of real films by about 2 eV either way. Silica's is 9.9 eV against a measured 8.9 (Afanas'ev and Stesmans, 2000)."], "quench_ps": 13.8, "partly_crystallised": false, "density_g_cm3": 2.683, "optical_permittivity_zz": 2.466, "gap_ev": {"r2scan": 4.769, "hse06": 5.86, "dielectric_dependent_pbe0": 8.199, "dielectric_dependent_pbe0_with_vibrations": 7.726}, "cations": {"Al": {"anions_around": 4.417, "median_bond_angstrom": 1.802}, "Si": {"anions_around": 4.0, "median_bond_angstrom": 1.614}}, "largest_force_left_ev_angstrom": 0.023, "structure_from_learned_potential": {"lattice_angstrom": [[11.388, 0.0, 0.0], [0.0, 11.388, 0.0], [0.0, 0.0, 11.388]], "sites_fractional": [["O", 0.7431, 0.3702, 0.2576], ["O", 0.0719, 0.0693, 0.8884], ["O", 0.384, 0.3458, 0.5383], ["O", 0.8307, 0.145, 0.9324], ["O", 0.6553, 0.1804, 0.3728], ["O", 0.3395, 0.4515, 0.0197], ["O", 0.3243, 0.0705, 0.8944], ["Al", 0.5442, 0.6546, 0.5366], ["O", 0.343, 0.4668, 0.2758], ["O", 0.838, 0.6772, 0.3761], ["O", 0.4765, 0.9424, 0.0156], ["O", 0.6667, 0.9532, 0.7249], ["O", 0.9395, 0.3859, 0.9306], ["O", 0.5218, 0.5214, 0.6128], ["Al", 0.7964, 0.5754, 0.6779], ["O", 0.6831, 0.6117, 0.2288], ["Al", 0.0562, 0.7221, 0.6546], ["Al", 0.2898, 0.1517, 0.3098], ["O", 0.2173, 0.6757, 0.6236], ["Si", 0.7028, 0.3117, 0.3747], ["O", 0.0858, 0.8787, 0.6921], ["Al", 0.9384, 0.3918, 0.5243], ["Si", 0.5112, 0.3993, 0.5472], ["Al", 0.8478, 0.8381, 0.0041], ["Al", 0.7602, 0.2841, 0.6436], ["O", 0.4823, 0.389, 0.868], ["Al", 0.0125, 0.9422, 0.815], ["O", 0.9352, 0.0517, 0.5675], ["O", 0.6248, 0.5326, 0.0105], ["Al", 0.7313, 0.0229, 0.8639], ["Al", 0.9505, 0.8963, 0.2026], ["Al", 0.2554, 0.4834, 0.1454], ["O", 0.0328, 0.2703, 0.529], ["O", 0.2545, 0.7595, 0.3794], ["Si", 0.0074, 0.1659, 0.6188], ["Si", 0.5521, 0.1081, 0.3067], ["Al", 0.494, 0.4496, 0.0144], ["O", 0.901, 0.941, 0.3321], ["O", 0.7176, 0.9268, 0.9847], ["O", 0.5429, 0.3969, 0.1532], ["Al", 0.9696, 0.6783, 0.8795], ["O", 0.9198, 0.2256, 0.7169], ["Al", 0.1894, 0.8908, 0.3255], ["O", 0.5646, 0.0932, 0.8552], ["O", 0.5674, 0.7275, 0.8501], ["Al", 0.3133, 0.3746, 0.8668], ["O", 0.4465, 0.1086, 0.6226], ["O", 0.8119, 0.6971, 0.9317], ["O", 0.7042, 0.6554, 0.5807], ["Al", 0.6743, 0.6358, 0.9038], ["Al", 0.3304, 0.2219, 0.6082], ["Al", 0.8459, 0.6397, 0.2213], ["Al", 0.3228, 0.7464, 0.5272], ["O", 0.4638, 0.7535, 0.6294], ["O", 0.0063, 0.6194, 0.2586], ["O", 0.6357, 0.8304, 0.1918], ["O", 0.5997, 0.3271, 0.6342], ["Al", 0.6081, 0.4059, 0.777], ["O", 0.2076, 0.2704, 0.9573], ["O", 0.2325, 0.2438, 0.1998], ["Al", 0.9527, 0.9173, 0.4697], ["Al", 0.2063, 0.1501, 0.8477], ["O", 0.0097, 0.5133, 0.4818], ["O", 0.0289, 0.1982, 0.0937], ["O", 0.1097, 0.6662, 0.8021], ["O", 0.5952, 0.0693, 0.1815], ["Al", 0.3398, 0.6395, 0.3079], ["Al", 0.4618, 0.3682, 0.2816], ["O", 0.9226, 0.9728, 0.0749], ["O", 0.983, 0.8299, 0.9145], ["O", 0.6066, 0.7415, 0.4061], ["O", 0.0106, 0.7579, 0.5081], ["O", 0.262, 0.4917, 0.7848], ["Si", 0.1466, 0.2711, 0.0912], ["O", 0.408, 0.6341, 0.4532], ["Al", 0.975, 0.4733, 0.0482], ["O", 0.2313, 0.6304, 0.1793], ["Al", 0.1657, 0.9673, 0.5893], ["O", 0.3426, 0.7067, 0.8184], ["O", 0.8679, 0.9815, 0.7809], ["Si", 0.4609, 0.7747, 0.774], ["O", 0.6934, 0.5358, 0.7877], ["O", 0.7235, 0.306, 0.8017], ["O", 0.0333, 0.6176, 0.0179], ["Si", 0.5902, 0.7191, 0.2607], ["O", 0.9184, 0.6626, 0.7214], ["Al", 0.6039, 0.9428, 0.0966], ["O", 0.1069, 0.9515, 0.4483], ["O", 0.5042, 0.0111, 0.3975], ["Al", 0.7493, 0.7551, 0.4719], ["O", 0.4395, 0.9139, 0.7866], ["Al", 0.3936, 0.0247, 0.4983], ["O", 0.1147, 0.4136, 0.1128], ["O", 0.7986, 0.3164, 0.4789], ["O", 0.2786, 0.0048, 0.2862], ["O", 0.7133, 0.1341, 0.6287], ["O", 0.809, 0.8796, 0.5358], ["O", 0.8445, 0.4319, 0.6439], ["Al", 0.9852, 0.6405, 0.4106], ["Al", 0.8623, 0.2792, 0.8585], ["Al", 0.7951, 0.9947, 0.6399], ["Al", 0.0911, 0.6893, 0.1511], ["O", 0.2844, 0.257, 0.7538], ["Al", 0.5795, 0.0785, 0.6959], ["O", 0.8454, 0.5127, 0.1232], ["O", 0.5698, 0.39, 0.4088], ["Si", 0.2407, 0.6268, 0.7627], ["O", 0.135, 0.1059, 0.6653], ["O", 0.876, 0.7713, 0.1437], ["O", 0.2875, 0.1425, 0.4738], ["Si", 0.4481, 0.0066, 0.8962], ["Al", 0.9617, 0.0988, 0.0036], ["O", 0.0976, 0.8387, 0.2059], ["O", 0.4409, 0.2111, 0.2956], ["Al", 0.6915, 0.4741, 0.1515], ["O", 0.3079, 0.9091, 0.5575], ["O", 0.462, 0.6786, 0.2257]]}, "structure_after_r2scan": {"lattice_angstrom": [[11.275, -0.023, -0.021], [-0.023, 11.563, -0.073], [-0.021, -0.073, 11.282]], "sites_fractional": [["O", 0.7467, 0.3756, 0.2569], ["O", 0.0688, 0.0694, 0.8904], ["O", 0.3836, 0.3443, 0.5359], ["O", 0.8259, 0.143, 0.9347], ["O", 0.6601, 0.1843, 0.3668], ["O", 0.3366, 0.4498, 0.0183], ["O", 0.3209, 0.0715, 0.8905], ["Al", 0.5446, 0.6524, 0.5366], ["O", 0.3436, 0.4645, 0.2758], ["O", 0.8388, 0.6801, 0.376], ["O", 0.4705, 0.9435, 0.0177], ["O", 0.6621, 0.9577, 0.721], ["O", 0.9399, 0.3814, 0.9338], ["O", 0.5216, 0.5207, 0.61], ["Al", 0.7982, 0.5734, 0.6776], ["O", 0.683, 0.6135, 0.2277], ["Al", 0.0584, 0.7246, 0.6566], ["Al", 0.29, 0.1496, 0.3068], ["O", 0.2196, 0.6778, 0.624], ["Si", 0.7066, 0.314, 0.3723], ["O", 0.087, 0.8798, 0.6944], ["Al", 0.9425, 0.3916, 0.5266], ["Si", 0.5114, 0.3992, 0.545], ["Al", 0.8459, 0.837, 0.0031], ["Al", 0.7619, 0.2849, 0.6439], ["O", 0.4799, 0.3886, 0.865], ["Al", 0.011, 0.9418, 0.8175], ["O", 0.9357, 0.0524, 0.5676], ["O", 0.6217, 0.5331, 0.0095], ["Al", 0.7284, 0.0207, 0.8649], ["Al", 0.9518, 0.8956, 0.2022], ["Al", 0.2542, 0.4822, 0.1465], ["O", 0.0359, 0.2704, 0.533], ["O", 0.2577, 0.7619, 0.379], ["Si", 0.0081, 0.1658, 0.62], ["Si", 0.5549, 0.1099, 0.3045], ["Al", 0.4922, 0.4475, 0.0128], ["O", 0.9019, 0.9422, 0.3319], ["O", 0.715, 0.9238, 0.9836], ["O", 0.5436, 0.3951, 0.1509], ["Al", 0.9709, 0.6789, 0.8807], ["O", 0.9199, 0.2249, 0.7194], ["Al", 0.1924, 0.8904, 0.3258], ["O", 0.5622, 0.0907, 0.8582], ["O", 0.5735, 0.7319, 0.8501], ["Al", 0.3085, 0.3755, 0.8643], ["O", 0.4443, 0.1119, 0.6238], ["O", 0.8124, 0.6956, 0.9323], ["O", 0.7061, 0.6537, 0.5805], ["Al", 0.6737, 0.6348, 0.9041], ["Al", 0.3286, 0.2235, 0.6062], ["Al", 0.8466, 0.6421, 0.2198], ["Al", 0.3257, 0.7488, 0.5275], ["O", 0.4658, 0.753, 0.6298], ["O", 0.0075, 0.6207, 0.2588], ["O", 0.6329, 0.8296, 0.1912], ["O", 0.601, 0.3292, 0.6324], ["Al", 0.6087, 0.406, 0.777], ["O", 0.2023, 0.2704, 0.9561], ["O", 0.2314, 0.2412, 0.1989], ["Al", 0.9534, 0.9169, 0.4701], ["Al", 0.2027, 0.1512, 0.8448], ["O", 0.0082, 0.5139, 0.4818], ["O", 0.0237, 0.1989, 0.0972], ["O", 0.1133, 0.671, 0.8049], ["O", 0.5983, 0.0675, 0.1793], ["Al", 0.3396, 0.6391, 0.308], ["Al", 0.4611, 0.3654, 0.2792], ["O", 0.9224, 0.9714, 0.0749], ["O", 0.982, 0.8291, 0.9139], ["O", 0.606, 0.7417, 0.4068], ["O", 0.0122, 0.7582, 0.5092], ["O", 0.2564, 0.4914, 0.7826], ["Si", 0.1427, 0.2712, 0.0915], ["O", 0.4071, 0.6336, 0.4532], ["Al", 0.9753, 0.4739, 0.0482], ["O", 0.2321, 0.6275, 0.1802], ["Al", 0.1677, 0.9666, 0.5926], ["O", 0.3489, 0.6995, 0.8212], ["O", 0.8657, 0.9804, 0.7815], ["Si", 0.4629, 0.7742, 0.7758], ["O", 0.6925, 0.5354, 0.7866], ["O", 0.723, 0.3072, 0.8038], ["O", 0.035, 0.6158, 0.0176], ["Si", 0.5895, 0.7192, 0.2599], ["O", 0.9206, 0.661, 0.7213], ["Al", 0.6012, 0.9402, 0.0965], ["O", 0.1088, 0.9501, 0.4499], ["O", 0.5085, 0.0166, 0.3984], ["Al", 0.7497, 0.7551, 0.4744], ["O", 0.4343, 0.9099, 0.789], ["Al", 0.3937, 0.0272, 0.4967], ["O", 0.1128, 0.4121, 0.116], ["O", 0.8025, 0.3159, 0.4785], ["O", 0.281, 0.0037, 0.2857], ["O", 0.7138, 0.1369, 0.6296], ["O", 0.8094, 0.88, 0.537], ["O", 0.8465, 0.4314, 0.6461], ["Al", 0.986, 0.6402, 0.4122], ["Al", 0.8607, 0.2754, 0.8626], ["Al", 0.7935, 0.9973, 0.6389], ["Al", 0.0931, 0.6891, 0.1515], ["O", 0.2815, 0.2591, 0.7525], ["Al", 0.5786, 0.0839, 0.6968], ["O", 0.8451, 0.5161, 0.1212], ["O", 0.571, 0.3887, 0.4065], ["Si", 0.2423, 0.6259, 0.7627], ["O", 0.1362, 0.1052, 0.6676], ["O", 0.8767, 0.7719, 0.1433], ["O", 0.2871, 0.1428, 0.4712], ["Si", 0.4437, 0.0056, 0.8966], ["Al", 0.9581, 0.0978, 0.0069], ["O", 0.0995, 0.8371, 0.2056], ["O", 0.4423, 0.21, 0.2922], ["Al", 0.6915, 0.4761, 0.1509], ["O", 0.311, 0.9111, 0.5572], ["O", 0.461, 0.6767, 0.2236]]}, "run_times": ["r²SCAN and HSE06 on the channel's crystal in our DFT code (8 atoms): 227 s on 16 vCPUs (AMD EPYC).", "melt and quench of the insulator on the channel with PET-MAD, 10 runs (247 atoms): 513 to 1,923 s each on 16 vCPUs (AMD EPYC, Intel Xeon).", "r²SCAN relaxation of the stack in our DFT code, 10 runs (247 atoms): 156 to 688 s each on 16 vCPUs (AMD EPYC, Intel Xeon).", "melt, quench and vibrations of the glass with PET-MAD, on its energy's gradient, 6 runs (117 atoms): 5,749 to 5,872 s each on 4 vCPUs (AMD EPYC).", "r²SCAN relaxation of the glass in our DFT code, 6 runs (117 atoms): 71 to 146 s each on 16 vCPUs (AMD EPYC).", "levels of the glass in our DFT code, once with HSE06 and twice with dielectric-dependent PBE0, 6 runs (117 atoms): 137 to 496 s each on 16 vCPUs (AMD EPYC, Intel Xeon)."]}